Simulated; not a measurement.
{"formula": "Cs4VTe4", "space_group": "P4_2/nmc", "property": "orbital make-up of the electronic states", "method": {"name": "r²SCAN+rVV10, with Löwdin's projections of the states", "program": "our DFT code", "known_error": "In our tests on 61 crystals, our DFT code and VASP agreed within 0.05 eV on a centre and 1 point on a share nine times in ten, but another choice of orbitals often changes a share by 10 to 60% of itself, and typically moves a centre by 0.1 eV, or by 0.3 for an early metal's d and 0.7 for a metal's p."}, "notes": ["Our DFT code projects the states on free atoms' orbitals, made orthogonal by Löwdin's method, and our own script averages over energy, so counts and shares are approximate.", "A shell's centre is the mean energy of the middle 80% of its filled states, over all its element's atoms, and its marks are the means around their 10% and 90% points. Its count includes its share of the bonds, so a formally empty shell has one too.", "Energies are from the valence-band top, and states are counted down to −17 eV. A shell may have gaps between its marks, so its centre is a mean and needn't be a level. Weight in a distant band can pull a mark far out, and the centre too.", "The shares of the highest filled and the lowest empty state are means over any states that are degenerate with them. Those within 0.3 eV can differ, since a flatter band nearby can outweigh that state.", "The rest of the states lies in shells that aren't named, such as most elements' outer s, or in no orbital, as between the atoms. Most metals' empty p shells aren't projected on, so their neighbours' counts and shares take in part of that weight.", "The empty d shell of Cs isn't projected on, so the other atoms' shares take in part of that weight.", "These states are calculated without spin–orbit coupling, which would split Cs 5p and Te 5p.", "The remaining notes are on the crystal's structure and ground state.", "Without a U, the gap in r²SCAN+rVV10 of a compound with moments on an open d shell can be several times too narrow.", "r²SCAN+rVV10 can choose the wrong magnetic order, or give one to a crystal that really has none."], "caution": "The crystal's structure or ground state is in some doubt; see the notes after the results.", "structure": {"origin_choice": 2, "cell": {"a": 10.529, "c": 7.835}, "sites": [["Cs", "8g", 0.25, 0.0285, 0.5899], ["V", "2a", 0.75, 0.25, 0.75], ["Te", "8g", 0.25, 0.5438, 0.0741]], "relaxed_in": "r²SCAN+rVV10", "starting_structure": "a calculated one from the Alexandria database"}, "values": {"filled_shells": {"Cs 5p": {"electrons_per_atom": 6.0, "centre_eV": -8.99, "lower_mark_eV": -9.2, "upper_mark_eV": -8.8}, "V 3d": {"electrons_per_atom": 3.7, "centre_eV": -1.93, "lower_mark_eV": -3.0, "upper_mark_eV": -0.4}, "Te 5s": {"electrons_per_atom": 1.8, "centre_eV": -10.38, "lower_mark_eV": -10.8, "upper_mark_eV": -9.3}, "Te 5p": {"electrons_per_atom": 4.9, "centre_eV": -1.71, "lower_mark_eV": -2.7, "upper_mark_eV": -0.8}}, "shares_within_0.3_eV_of_the_valence_band_top_percent": {"V 3d": 54, "Te 5p": 41, "the rest": 5}, "shares_within_0.3_eV_of_the_conduction_band_bottom_percent": {"V 3d": 65, "Te 5p": 29, "the rest": 5}, "shares_of_the_highest_filled_state_percent": {"V 3d": 50, "Te 5p": 47, "the rest": 3}, "shares_of_the_lowest_empty_state_percent": {"V 3d": 67, "Te 5p": 25, "the rest": 7}, "other_spins_edge_below_the_valence_band_top_eV": 0.66, "other_spins_edge_above_the_conduction_band_bottom_eV": 0.97, "top_and_bottom_have_opposite_spins": false}, "ground_state": {"method": "r²SCAN+rVV10", "program": "our DFT code", "energy_above_hull_meV_per_atom": 11, "magnetic_order": "ferromagnetic", "kind_of_order_is_decided_in_this_method": false}, "notes_on_the_results": {"notes": ["The highest energy at which Cs 5p holds most of the states is −8.72 eV, and the next band begins 5.45 eV above that.", "The remaining notes are on the crystal's structure and ground state.", "The magnetic order is undecided, since the lowest states are too close to rank with confidence. The spins lie 7.8 Å or more apart and hardly couple, so they would be paramagnetic at all but the lowest temperatures.", "The gap depends on the order: in r²SCAN+rVV10 and on the same k-points, another state, with opposed spins and no net moment, has a gap that is 0.13 eV wider."]}, "run_times": {"this_property": ["Our DFT code, r²SCAN+rVV10 single point with density of states (18 atoms, 36 k-points, 252-point k-mesh for the density of states, spin-polarised): 2.6 min on 16 vCPUs (Intel Xeon)."]}}